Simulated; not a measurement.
{"formula": "Ba2Mg4In3Al", "space_group": "P-4m2", "property": "orbital make-up of the electronic states", "method": {"name": "r²SCAN, with Löwdin's projections of the states", "program": "our DFT code", "known_error": "In our tests on 61 crystals, our DFT code and VASP agreed within 0.05 eV on a centre and 1 point on a share nine times in ten, but another choice of orbitals often changes a share by 10 to 60% of itself, and typically moves a centre by 0.1 eV, or by 0.3 for an early metal's d and 0.7 for a metal's p."}, "notes": ["Our DFT code projects the states on free atoms' orbitals, made orthogonal by Löwdin's method, and our own script averages over energy, so counts and shares are approximate.", "A shell's centre is the mean energy of the middle 80% of its filled states, over all its element's atoms, and its marks are the means around their 10% and 90% points. Its count includes its share of the bonds, so a formally empty shell has one too.", "Energies are from the Fermi level, and states are counted down to −17 eV. A shell may have gaps between its marks, so its centre is a mean and needn't be a level. Weight in a distant band can pull a mark far out, and the centre too.", "Densities of states are of both spins, and are converged to about 5%, except beside narrow peaks and in dips. Those at the Fermi level are averaged over about 0.1 eV, so beside a steep edge they take in its tail.", "The rest of the states lies in shells that aren't named, such as most elements' outer s, or in no orbital, as between the atoms. Most metals' empty p shells aren't projected on, so their neighbours' counts and shares take in part of that weight.", "The empty d shell of Ba is projected on for the shares, and not for the counts.", "The d shell of Ba is wide enough to take in part of the neighbours' states, so its weight at the Fermi level can be too high.", "These states are calculated without spin–orbit coupling, which would split Ba 5p and In 5p."], "structure": {"cell": {"a": 4.872, "c": 12.342}, "sites": [["Ba", "2g", 0, 0.5, 0.2543], ["Mg", "1a", 0, 0, 0], ["Mg", "1b", 0.5, 0.5, 0], ["Mg", "2g", 0, 0.5, 0.6296], ["In", "1c", 0.5, 0.5, 0.5], ["In", "2g", 0, 0.5, 0.8647], ["Al", "1d", 0, 0, 0.5]], "relaxed_in": "r²SCAN", "starting_structure": "a calculated one from the Alexandria database"}, "values": {"filled_shells": {"Ba 5p": {"electrons_per_atom": 6.0, "centre_eV": -13.69, "lower_mark_eV": -13.8, "upper_mark_eV": -13.6}, "In 5s": {"electrons_per_atom": 1.6, "centre_eV": -5.3, "lower_mark_eV": -6.7, "upper_mark_eV": -2.2}, "In 5p": {"electrons_per_atom": 3.3, "centre_eV": -1.41, "lower_mark_eV": -3.9, "upper_mark_eV": -0.2}, "Al 3p": {"electrons_per_atom": 2.8, "centre_eV": -1.64, "lower_mark_eV": -5.2, "upper_mark_eV": -0.3}}, "states_at_the_fermi_level_per_eV_per_atom": 0.54, "mean_states_per_eV_per_atom_in_ranges_from_the_fermi_level": {"−1.5 to 0 eV": 0.62, "−0.3 to 0 eV": 0.69, "0 to 0.3 eV": 0.46, "0 to 1.5 eV": 0.31}, "shares_at_the_fermi_level_percent": {"In 5p": 50, "Ba 5d": 27, "Al 3p": 12, "In 5s": 2, "the rest": 10}, "states_at_the_fermi_level_per_eV_per_atom_of_its_element": {"Ba 5d": 0.71, "In 5s": 0.035, "In 5p": 0.89, "Al 3p": 0.65}}, "ground_state": {"method": "r²SCAN", "program": "our DFT code", "energy_above_hull_meV_per_atom": 58, "magnetic_order": "none"}, "notes_on_the_results": {"notes": ["Within 1.5 eV of the Fermi level the density of states, per eV and atom and averaged over about 0.1 eV, is highest (0.85) at −0.65 eV. It stays above half of that from −1.48 to +0.42 eV. Within 1.5 eV of the Fermi level it is lowest (0.13) at +1.10 eV."]}, "run_times": {"this_property": ["Our DFT code, r²SCAN single point with density of states, 2 runs (10 atoms, 147 k-points, 1,176-point k-mesh for the density of states): 28 to 36 s each on 16 vCPUs (AMD EPYC).", "Of these, the runs added for the analysis of the shells (methods run: r²SCAN) used 9.6 vCPU-minutes.", "Of these, the runs added for the analysis of the Fermi level (methods run: r²SCAN) used 7.5 vCPU-minutes.", "A calculation may also rest on runs that weren't added for it."]}}